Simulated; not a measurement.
{"formula": "Li4RaBi2", "space_group": "R-3m", "property": "orbital make-up of the electronic states", "method": {"name": "r²SCAN+rVV10, with Löwdin's projections of the states", "program": "our DFT code", "known_error": "In our tests on 61 crystals, our DFT code and VASP agreed within 0.05 eV on a centre and 1 point on a share nine times in ten, but another choice of orbitals often changes a share by 10 to 60% of itself, and typically moves a centre by 0.1 eV, or by 0.3 for an early metal's d and 0.7 for a metal's p."}, "notes": ["Our DFT code projects the states on free atoms' orbitals, made orthogonal by Löwdin's method, and our own script averages over energy, so counts and shares are approximate.", "A shell's centre is the mean energy of the middle 80% of its filled states, over all its element's atoms, and its marks are the means around their 10% and 90% points. Its count includes its share of the bonds, so a formally empty shell has one too.", "Energies are from the valence-band top, and states are counted down to −17 eV. A shell may have gaps between its marks, so its centre is a mean and needn't be a level. Weight in a distant band can pull a mark far out, and the centre too.", "The shares of the highest filled and the lowest empty state are means over any states that are degenerate with them. Those within 0.3 eV can differ, since a flatter band nearby can outweigh that state.", "The rest of the states lies in shells that aren't named, such as most elements' outer s, or in no orbital, as between the atoms. Most metals' empty p shells aren't projected on, so their neighbours' counts and shares take in part of that weight.", "The empty d shell of Ra is projected on for the shares, and not for the counts.", "The d shell of Ra is wide enough to take in part of the neighbours' states, so its weight in the filled states can be too high.", "These states are calculated without spin–orbit coupling, which would split Bi 6p, and could mix or swap the make-up of the band edges.", "The remaining notes are on the crystal's structure and ground state.", "Nearly all the compounds of Ra from which the hull is built are copies of like elements' compounds, so a missing competing phase is likelier than usual.", "The ground state's two gaps alone don't show whether spin–orbit coupling has inverted the bands.", "Without spin–orbit coupling, the gap in r²SCAN+rVV10 of a compound of Pb, Bi or Po can be far wider than the real one, as it is in PbTe and Bi₂Te₃.", "With spin–orbit coupling a gap in r²SCAN+rVV10 is usually too narrow, unless the bands are inverted, so it needn't be nearer the real one than the gap without."], "structure": {"cell": {"a": 4.884, "c": 27.253}, "sites": [["Li", "6c", 0, 0, 0.1377], ["Li", "6c", 0, 0, 0.4362], ["Ra", "3a", 0, 0, 0], ["Bi", "6c", 0, 0, 0.2433]], "relaxed_in": "r²SCAN+rVV10", "starting_structure": "a guess, made by putting other elements into another crystal's structure, with its cell estimated from like compounds, by learned potentials and a fit to DFT's volumes"}, "values": {"filled_shells": {"Bi 6s": {"electrons_per_atom": 1.8, "centre_eV": -9.97, "lower_mark_eV": -10.5, "upper_mark_eV": -9.3}, "Bi 6p": {"electrons_per_atom": 4.9, "centre_eV": -1.48, "lower_mark_eV": -2.6, "upper_mark_eV": -0.7}}, "shares_within_0.3_eV_of_the_valence_band_top_percent": {"Bi 6p": 91, "Ra 6d": 5, "the rest": 4}, "shares_within_0.3_eV_of_the_conduction_band_bottom_percent": {"Ra 6d": 63, "Bi 6p": 3, "Bi 6s": 1, "the rest": 34}, "shares_of_the_highest_filled_state_percent": {"Bi 6p": 96, "the rest": 4}, "shares_of_the_lowest_empty_state_percent": {"Ra 6d": 63, "Bi 6s": 1, "the rest": 36}}, "ground_state": {"method": "r²SCAN+rVV10", "program": "our DFT code", "energy_above_hull_meV_per_atom": 0, "magnetic_order": "none"}, "run_times": {"this_property": ["Our DFT code, r²SCAN+rVV10 single point with density of states, 2 runs (7 atoms, 7×7×7 k-mesh, 13×13×13 k-mesh for the density of states): 13 to 20 s each on 16 vCPUs.", "Of these, the runs added for the analysis of the shells (methods run: r²SCAN+rVV10) used 5.3 vCPU-minutes.", "Of these, the runs added for the analysis of the band edges (methods run: r²SCAN+rVV10) used 3.5 vCPU-minutes.", "A calculation may also rest on runs that weren't added for it."]}}